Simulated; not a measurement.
{"material": "Ag(111) on MgAl₂O₄(001) (spinel structure)", "family": "metal films on oxides and halides", "design": {"metal": "Ag(111)", "substrate": "MgAl2O4(001)"}, "interface": "Ag(111) on MgAl₂O₄(001) (spinel structure)", "metal_structure": "fcc", "model": "A clean film on a clean face, at 0 K. It is strained to a common cell with at least six of its atoms to a layer, and never to a smaller one or a multiple of that, even where the two lattices match, so it usually meets the face at many different sites. The work of adhesion is the work to part them, or twice the metal's surface energy if that is less. The contact angle follows from it by the Young–Dupré equation.", "method": "r²SCAN+rVV10 with PAW at 450 eV, in the DFT code. The learned potential PET-MAD searched for the face's reconstruction and the film's placing, and DFT relaxed the lowest that it found, with the ceramic's lower half held and the film's outer layers rigid. There is no dipole correction. Each material's crystal and surface energy, and an insulator's band edges, were calculated once beforehand, and aren't among this design's timed runs.", "check_against_measurements": {"summary": "The work of adhesion was compared with published wetting, mostly read at second hand (Harding 1970, Ogino 1973, Li 1992, Gladkikh 2015, and others). Nearly all is of liquid drops, whose works were divided by 0.78, the median ratio of the liquids' measured tensions to the calculated surface energies. On 46 pairs, changes were 0.73 J/m² off, against 0.84 for predicting none, but changes of substrate alone were no better than predicting none, and Fe, Co and Ni on silica came out about 1 J/m² too low. So the least change is supported only for a change of metal. A single contact angle, fitted to all pairs, does better, at 0.60. Pairs that reacted in the laboratory were left out, though some are allowed here, such as Ti on MgO. The angle was not scored, and the height and the barrier are unchecked. Three pairs that were found later, on Y₂O₃ and BaTiO₃, were missed by 0.4 to 0.6 J/m², and leave those figures nearly as they are. Only 16 of the listed crystals were compared, so the rest are unchecked, as are films of Sb, Bi and compounds.", "properties": {"work of adhesion": {"bar": "missed, with an error in a change of 0.73 J/m² where at most 0.45 was allowed, and 73% of signs right where 80% were needed", "least_change_taken_as_resolved": "0.8 J/m²"}}, "failed": {"a work of adhesion's change between two substrates": "an error in a change of 0.68 J/m², against a bar of 0.45 and 0.60 for predicting no change"}}, "known_limit": "The work to part is the strained film's, while the metal's surface energy is the unstrained one. The contact angle, the cap on the work of adhesion and any interface energy therefore mix the two, and may be biased where the strain changes the film's area by over 5%, as it does in this cell. The size of that bias wasn't calculated.", "work_of_adhesion_J_per_m2": 0.63, "work_to_part_J_per_m2": 0.63, "work_to_part_before_sides_relax_J_per_m2": 0.66, "work_to_part_by_PET_MAD_J_per_m2": 0.27, "contact_angle_degrees": 120, "metal_surface_energy_J_per_m2": 1.24, "ceramic_surface_energy_mean_of_both_faces_J_per_m2": 1.57, "first_layer_above_highest_ceramic_atom_angstrom": 2.7, "first_layer_to_nearest_ceramic_atom": {"Ag–Mg": {"least_angstrom": 3.09, "mean_angstrom": 3.71}, "Ag–O": {"least_angstrom": 2.65, "mean_angstrom": 3.05}, "Ag–Al": {"least_angstrom": 3.08, "mean_angstrom": 3.49}}, "area_angstrom2": 130.2, "film_principal_strains": [0.0642, 0.001], "angle_as_laid_between_film_shortest_in_plane_bond_and_face_shortest_repeat_degrees": 9.5, "k_mesh": [3, 2, 1], "electron_barrier_with_HSE06_edges_eV": 3.3, "ceramic_HSE06_gap_on_its_mesh_eV": 7.25, "barrier_range_over_the_middle_atoms_eV": 0.5, "barrier_definition": "The bulk's HSE06 conduction edge, lined up on the electrostatic potential at the slab's middle atoms, less the slab's r²SCAN+rVV10 Fermi level. The range is the span of those atoms' line-ups. That span is between single sites of a thin, relaxed slab, and isn't the mean's error. In 101 test designs the innermost atoms alone moved the mean by at most about 0.25 eV.", "bulk_HSE06_and_r2SCAN_edges_seconds_on_16_CPUs": 7, "structure_relaxed_by_PET_MAD": {"cell_angstrom": [[5.706, 5.706, 0.0], [-11.412, 11.412, 0.0], [0.0, 0.0, 27.088]], "elements": ["Mg", "Mg", "O", "O", "O", "O", "O", "O", "O", "O", "Al", "Al", "Al", "Al", "Al", "Al", "Al", "Al", "O", "O", "O", "O", "O", "O", "O", "O", "Mg", "Mg", "Mg", "Mg", "O", "O", "O", "O", "O", "O", "O", "O", "Al", "Al", "Al", "Al", "Al", "Al", "Al", "Al", "O", "O", "O", "O", "O", "O", "O", "O", "Mg", "Mg", "Mg", "Mg", "O", "O", "O", "O", "O", "O", "O", "O", "Al", "Al", "Al", "Al", "Al", "Al", "Al", "Al", "O", "O", "O", "O", "O", "O", "O", "O", "Mg", "Mg", "Mg", "Mg", "O", "O", "O", "O", "O", "O", "O", "O", "Al", "Al", "Al", "Al", "Al", "Al", "Al", "Al", "O", "O", "O", "O", "O", "O", "O", "O", "Mg", "Mg", "Ag", "Ag", "Ag", "Ag", "Ag", "Ag", "Ag", "Ag", "Ag", "Ag", "Ag", "Ag", "Ag", "Ag", "Ag", "Ag", "Ag", "Ag", "Ag", "Ag", "Ag", "Ag", "Ag", "Ag", "Ag", "Ag", "Ag", "Ag", "Ag", "Ag", "Ag", "Ag", "Ag", "Ag", "Ag", "Ag", "Ag", "Ag", "Ag", "Ag", "Ag", "Ag", "Ag", "Ag", "Ag", "Ag", "Ag", "Ag", "Ag", "Ag", "Ag", "Ag", "Ag", "Ag", "Ag", "Ag", "Ag", "Ag", "Ag", "Ag", "Ag", "Ag", "Ag", "Ag", "Ag", "Ag", "Ag", "Ag"], "positions_angstrom": [[-1.418, 1.421, 5.718], [-7.124, 7.127, 5.718], [-0.004, 11.315, 5.502], [-5.71, 17.021, 5.502], [0.004, 5.427, 5.536], [-5.702, 11.133, 5.536], [-0.007, 8.838, 5.535], [-5.713, 14.544, 5.535], [0.0, 2.95, 5.5], [-5.706, 8.656, 5.5], [-7.097, 15.674, 5.802], [-1.391, 9.968, 5.802], [-1.378, 4.291, 5.783], [-7.084, 9.997, 5.783], [1.39, 4.299, 5.802], [-4.316, 10.005, 5.802], [1.378, 9.973, 5.784], [-4.329, 15.679, 5.784], [2.936, 5.534, 5.738], [-2.77, 11.24, 5.738], [-2.94, 5.535, 5.719], [-8.646, 11.241, 5.719], [2.767, 3.025, 5.738], [-2.94, 8.731, 5.738], [-2.769, 3.024, 5.719], [-8.475, 8.73, 5.719], [-0.001, 7.133, 6.464], [-5.707, 12.839, 6.464], [1.419, 1.432, 5.716], [-4.287, 7.138, 5.716], [1.6, 4.295, 7.634], [-4.106, 10.001, 7.634], [-4.114, 4.265, 7.608], [-9.82, 9.971, 7.608], [4.105, 4.264, 7.634], [-1.601, 9.97, 7.634], [-1.593, 4.294, 7.608], [-7.299, 10.0, 7.608], [-8.536, 14.266, 7.757], [-2.83, 8.56, 7.757], [2.826, 8.565, 7.715], [-2.88, 14.271, 7.715], [-2.826, 5.7, 7.714], [-8.533, 11.407, 7.714], [2.828, 5.705, 7.757], [-2.878, 11.411, 7.757], [-1.541, 7.128, 7.762], [-7.247, 12.835, 7.762], [4.064, 7.136, 7.731], [-1.642, 12.842, 7.731], [-4.065, 7.128, 7.731], [-9.771, 12.834, 7.731], [1.539, 7.137, 7.762], [-4.167, 12.843, 7.762], [-0.0, 9.986, 8.686], [-5.706, 15.692, 8.686], [-0.0, 4.28, 8.686], [-5.706, 9.986, 8.686], [-2.85, 8.34, 9.652], [-8.556, 14.056, 9.652], [2.847, 8.444, 9.612], [-2.855, 14.152, 9.614], [-2.851, 5.816, 9.612], [-8.556, 11.531, 9.612], [2.848, 5.922, 9.654], [-2.856, 11.628, 9.652], [-9.985, 12.821, 9.61], [-4.281, 7.11, 9.609], [1.42, 7.153, 9.654], [-4.282, 12.864, 9.654], [-1.425, 7.106, 9.651], [-7.127, 12.821, 9.655], [-1.428, 1.45, 9.609], [-7.133, 7.152, 9.609], [-0.023, 2.687, 9.759], [-5.729, 8.386, 9.755], [0.017, 8.394, 9.782], [-5.682, 14.111, 9.79], [-0.024, 5.862, 9.789], [-5.727, 11.578, 9.778], [0.017, 0.173, 9.755], [-5.686, 5.872, 9.759], [2.856, 5.722, 11.7], [-2.84, 11.41, 11.695], [-2.861, 4.275, 10.878], [-8.556, 9.992, 10.875], [-1.268, 7.2, 11.652], [-6.966, 12.924, 11.645], [-1.261, 1.361, 11.633], [-6.964, 7.057, 11.637], [1.261, 1.506, 11.628], [-4.445, 7.199, 11.63], [1.258, 7.056, 11.65], [-4.439, 12.763, 11.646], [-0.031, 5.672, 11.625], [-5.718, 11.377, 11.609], [-5.678, 17.104, 11.594], [0.029, 11.383, 11.598], [0.007, 8.59, 11.613], [-5.677, 14.306, 11.626], [-0.033, 2.876, 11.6], [-5.737, 8.586, 11.594], [1.308, 4.279, 11.876], [-4.393, 9.978, 11.835], [1.165, 9.977, 11.884], [-4.532, 15.713, 11.874], [-1.322, 9.976, 11.847], [-7.022, 15.711, 11.871], [-1.183, 4.27, 11.882], [-6.876, 9.992, 11.868], [-2.87, 8.549, 11.689], [2.85, 2.858, 11.686], [-0.668, 11.814, 14.676], [3.734, 14.842, 14.64], [2.396, 12.158, 14.586], [-2.408, 14.039, 14.596], [1.972, 17.113, 14.694], [0.708, 14.451, 14.659], [-4.13, 16.343, 14.53], [-5.462, 13.656, 14.673], [-1.096, 16.7, 14.593], [-5.73, 18.75, 14.638], [-7.113, 16.041, 14.556], [-2.744, 19.052, 14.669], [-7.337, 21.182, 14.498], [-8.724, 18.468, 14.616], [-4.363, 21.468, 14.546], [-10.353, 20.887, 14.548], [-6.016, 23.897, 14.633], [0.765, 12.691, 16.939], [-0.57, 10.021, 16.926], [3.768, 13.044, 16.926], [-0.981, 15.001, 16.912], [-2.307, 12.347, 16.954], [2.086, 15.375, 16.959], [-2.698, 17.327, 16.905], [-4.006, 14.676, 16.906], [0.316, 17.669, 16.947], [-4.331, 19.749, 16.923], [-5.684, 17.02, 16.899], [-1.327, 20.07, 16.936], [-5.983, 22.094, 16.88], [-7.327, 19.432, 16.902], [-8.689, 16.721, 16.895], [-8.964, 21.768, 16.864], [-10.328, 19.109, 16.912], [2.128, 13.636, 19.235], [0.786, 10.951, 19.235], [-0.557, 8.266, 19.235], [0.45, 15.986, 19.235], [-0.893, 13.3, 19.235], [-2.235, 10.615, 19.235], [-1.228, 18.335, 19.235], [-2.571, 15.65, 19.235], [-3.914, 12.965, 19.235], [-2.906, 20.685, 19.235], [-4.249, 18.0, 19.235], [-5.592, 15.314, 19.235], [-4.585, 23.034, 19.235], [-5.927, 20.349, 19.235], [-7.27, 17.664, 19.235], [-7.606, 22.699, 19.235], [-8.948, 20.014, 19.235], [-0.781, 11.622, 21.588], [3.583, 14.643, 21.588], [2.24, 11.958, 21.588], [-2.459, 13.972, 21.588], [1.904, 16.993, 21.588], [0.562, 14.308, 21.588], [-4.137, 16.321, 21.588], [-5.48, 13.636, 21.588], [-1.116, 16.657, 21.588], [-5.815, 18.671, 21.588], [-7.158, 15.986, 21.588], [-2.795, 19.007, 21.588], [-7.494, 21.02, 21.588], [-8.836, 18.335, 21.588], [-4.473, 21.356, 21.588], [-10.515, 20.685, 21.588], [-6.151, 23.706, 21.588]]}, "structure_relaxed_by_DFT": {"cell_angstrom": [[5.706, 5.706, 0.0], [-11.412, 11.412, 0.0], [0.0, 0.0, 27.088]], "elements": ["Mg", "Mg", "O", "O", "O", "O", "O", "O", "O", "O", "Al", "Al", "Al", "Al", "Al", "Al", "Al", "Al", "O", "O", "O", "O", "O", "O", "O", "O", "Mg", "Mg", "Mg", "Mg", "O", "O", "O", "O", "O", "O", "O", "O", "Al", "Al", "Al", "Al", "Al", "Al", "Al", "Al", "O", "O", "O", "O", "O", "O", "O", "O", "Mg", "Mg", "Mg", "Mg", "O", "O", "O", "O", "O", "O", "O", "O", "Al", "Al", "Al", "Al", "Al", "Al", "Al", "Al", "O", "O", "O", "O", "O", "O", "O", "O", "Mg", "Mg", "Mg", "Mg", "O", "O", "O", "O", "O", "O", "O", "O", "Al", "Al", "Al", "Al", "Al", "Al", "Al", "Al", "O", "O", "O", "O", "O", "O", "O", "O", "Mg", "Mg", "Ag", "Ag", "Ag", "Ag", "Ag", "Ag", "Ag", "Ag", "Ag", "Ag", "Ag", "Ag", "Ag", "Ag", "Ag", "Ag", "Ag", "Ag", "Ag", "Ag", "Ag", "Ag", "Ag", "Ag", "Ag", "Ag", "Ag", "Ag", "Ag", "Ag", "Ag", "Ag", "Ag", "Ag", "Ag", "Ag", "Ag", "Ag", "Ag", "Ag", "Ag", "Ag", "Ag", "Ag", "Ag", "Ag", "Ag", "Ag", "Ag", "Ag", "Ag", "Ag", "Ag", "Ag", "Ag", "Ag", "Ag", "Ag", "Ag", "Ag", "Ag", "Ag", "Ag", "Ag", "Ag", "Ag", "Ag", "Ag"], "positions_angstrom": [[-1.418, 1.421, 5.718], [-7.124, 7.127, 5.718], [-0.004, 11.315, 5.502], [-5.71, 17.021, 5.502], [0.004, 5.427, 5.536], [-5.702, 11.133, 5.536], [-0.007, 8.838, 5.535], [-5.713, 14.544, 5.535], [0.0, 2.95, 5.5], [-5.706, 8.656, 5.5], [-7.097, 15.674, 5.802], [-1.391, 9.968, 5.802], [-1.378, 4.291, 5.783], [-7.084, 9.997, 5.783], [1.39, 4.299, 5.802], [-4.316, 10.005, 5.802], [1.378, 9.973, 5.784], [-4.329, 15.679, 5.784], [2.936, 5.534, 5.738], [-2.77, 11.24, 5.738], [-2.94, 5.535, 5.719], [-8.646, 11.241, 5.719], [2.767, 3.025, 5.738], [-2.94, 8.731, 5.738], [-2.769, 3.024, 5.719], [-8.475, 8.73, 5.719], [-0.001, 7.133, 6.464], [-5.707, 12.839, 6.464], [1.419, 1.432, 5.716], [-4.287, 7.138, 5.716], [1.6, 4.295, 7.634], [-4.106, 10.001, 7.634], [-4.114, 4.265, 7.608], [-9.82, 9.971, 7.608], [4.105, 4.264, 7.634], [-1.601, 9.97, 7.634], [-1.593, 4.294, 7.608], [-7.299, 10.0, 7.608], [-8.536, 14.266, 7.757], [-2.83, 8.56, 7.757], [2.826, 8.565, 7.715], [-2.88, 14.271, 7.715], [-2.826, 5.7, 7.714], [-8.533, 11.407, 7.714], [2.828, 5.705, 7.757], [-2.878, 11.411, 7.757], [-1.541, 7.128, 7.762], [-7.247, 12.835, 7.762], [4.064, 7.136, 7.731], [-1.642, 12.842, 7.731], [-4.065, 7.128, 7.731], [-9.771, 12.834, 7.731], [1.539, 7.137, 7.762], [-4.167, 12.843, 7.762], [0.0, 9.986, 8.686], [-5.706, 15.692, 8.686], [0.0, 4.28, 8.686], [-5.706, 9.986, 8.686], [-2.85, 8.339, 9.644], [-8.558, 14.055, 9.646], [2.846, 8.445, 9.608], [-2.857, 14.154, 9.607], [-2.85, 5.814, 9.607], [-8.557, 11.53, 9.607], [2.847, 5.92, 9.646], [-2.857, 11.628, 9.643], [-9.989, 12.82, 9.617], [-4.283, 7.109, 9.618], [1.418, 7.153, 9.66], [-4.285, 12.864, 9.66], [-1.424, 7.106, 9.658], [-7.127, 12.819, 9.662], [-1.427, 1.449, 9.618], [-7.132, 7.152, 9.618], [-0.022, 2.687, 9.752], [-5.727, 8.386, 9.748], [0.016, 8.393, 9.774], [-5.686, 14.111, 9.781], [-0.022, 5.861, 9.781], [-5.725, 11.579, 9.771], [0.016, 0.172, 9.749], [-5.686, 5.871, 9.752], [2.853, 5.717, 11.685], [-2.843, 11.408, 11.679], [-2.861, 4.275, 10.882], [-8.559, 9.992, 10.879], [-1.268, 7.198, 11.633], [-6.97, 12.921, 11.629], [-1.265, 1.358, 11.612], [-6.969, 7.057, 11.614], [1.258, 1.505, 11.614], [-4.445, 7.198, 11.612], [1.259, 7.056, 11.633], [-4.441, 12.765, 11.63], [-0.03, 5.671, 11.618], [-5.718, 11.374, 11.604], [-5.682, 17.101, 11.591], [0.024, 11.381, 11.594], [0.007, 8.59, 11.609], [-5.68, 14.304, 11.618], [-0.032, 2.875, 11.595], [-5.736, 8.586, 11.59], [1.31, 4.279, 11.865], [-4.39, 9.979, 11.829], [1.159, 9.977, 11.867], [-4.54, 15.71, 11.859], [-1.324, 9.976, 11.837], [-7.026, 15.709, 11.862], [-1.176, 4.269, 11.871], [-6.872, 9.989, 11.85], [-2.87, 8.551, 11.682], [2.849, 2.852, 11.683], [-0.668, 11.8, 14.624], [3.738, 14.831, 14.61], [2.378, 12.148, 14.554], [-2.383, 14.041, 14.566], [1.973, 17.101, 14.646], [0.704, 14.438, 14.615], [-4.101, 16.352, 14.504], [-5.434, 13.664, 14.624], [-1.07, 16.706, 14.563], [-5.717, 18.748, 14.588], [-7.093, 16.042, 14.521], [-2.724, 19.054, 14.633], [-7.339, 21.17, 14.481], [-8.725, 18.47, 14.583], [-4.358, 21.46, 14.514], [-10.359, 20.876, 14.519], [-6.016, 23.89, 14.591], [0.76, 12.682, 16.867], [-0.568, 10.016, 16.859], [3.766, 13.032, 16.854], [-0.969, 15.005, 16.85], [-2.301, 12.341, 16.874], [2.086, 15.366, 16.882], [-2.684, 17.33, 16.846], [-3.99, 14.681, 16.841], [0.334, 17.678, 16.874], [-4.323, 19.745, 16.852], [-5.675, 17.022, 16.83], [-1.31, 20.07, 16.864], [-5.978, 22.091, 16.819], [-7.318, 19.427, 16.835], [-8.681, 16.715, 16.827], [-8.965, 21.762, 16.809], [-10.325, 19.101, 16.846], [2.125, 13.635, 19.121], [0.783, 10.949, 19.121], [-0.56, 8.264, 19.121], [0.447, 15.984, 19.121], [-0.896, 13.299, 19.121], [-2.238, 10.614, 19.121], [-1.231, 18.334, 19.121], [-2.574, 15.648, 19.121], [-3.916, 12.963, 19.121], [-2.909, 20.683, 19.121], [-4.252, 17.998, 19.121], [-5.595, 15.313, 19.121], [-4.588, 23.033, 19.121], [-5.93, 20.348, 19.121], [-7.273, 17.662, 19.121], [-7.608, 22.697, 19.121], [-8.951, 20.012, 19.121], [-0.784, 11.621, 21.474], [3.58, 14.642, 21.474], [2.237, 11.956, 21.474], [-2.462, 13.97, 21.474], [1.902, 16.991, 21.474], [0.559, 14.306, 21.474], [-4.14, 16.32, 21.474], [-5.483, 13.635, 21.474], [-1.119, 16.655, 21.474], [-5.818, 18.669, 21.474], [-7.161, 15.984, 21.474], [-2.798, 19.005, 21.474], [-7.497, 21.019, 21.474], [-8.839, 18.334, 21.474], [-4.476, 21.354, 21.474], [-10.518, 20.683, 21.474], [-6.154, 23.704, 21.474]]}, "run_times": ["search of a film's placings with PET-MAD (180 atoms): 77 s on 16 vCPUs (Intel Xeon).", "r²SCAN+rVV10 relaxation of a slab, 5 runs (68 to 180 atoms): 75 to 407 s each on 16 vCPUs (AMD EPYC, Intel Xeon).", "r²SCAN+rVV10 levels of a slab (180 atoms): 134 s on 16 vCPUs (AMD EPYC)."]}